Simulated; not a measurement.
{"formula": "Tm2GeAt2", "space_group": "P-3m1", "property": "refractive index and optical absorption", "method": {"name": "r²SCAN+rVV10 by independent particles, moved to HSE06's gap, without excitons, local fields, phonons or spin–orbit coupling", "program": "our DFT code", "known_error": "We have no test with 4f electrons held in the core, and in our tests on 54 other crystals with direct gaps over 1.2 eV, it missed the refractive index measured below the gap by 3% on average."}, "notes": ["The remaining notes are on the crystal's structure and ground state.", "Nearly all the compounds of At from which the hull is built are copies of like elements' compounds, so a missing competing phase is likelier than usual.", "Tm is calculated as trivalent, with its 4f electrons held in the core, so their moment and levels are left out. Its PAW file is pslibrary's, regenerated with an added f projector that was set by agreement with VASP."], "caution": "Some of these results are doubtful; see the notes after them.", "values": {"refractive_index_at_long_wavelengths": 3.28, "electronic_permittivity": 10.7, "refractive_index_at_589_nm": 3.04, "refractive_index_at_589_nm_by_polarisation": {"across c": 3.02, "along c": 3.26}, "birefringence_at_long_wavelengths": 0.627, "birefringence_at_589_nm": 0.248, "abbe_number": null, "onset_of_direct_absorption_at_1_per_μm_eV": 1.09, "onset_above_band_gap_eV": 0.6, "onset_of_direct_absorption_at_10_per_μm_eV": 1.14, "direct_absorption_at_589_nm_per_μm": 25, "efficiency_of_an_ideal_solar_cell_0.5_μm_thick_by_direct_absorption_percent": 9.3}, "structure": {"cell": {"a": 4.189, "c": 10.717}, "sites": [["Tm", "2d", "1/3", "2/3", 0.1391], ["Ge", "1a", 0, 0, 0], ["At", "2d", "1/3", "2/3", 0.666]], "relaxed_in": "r²SCAN+rVV10", "starting_structure": "a guess, made by putting other elements into another crystal's structure, with its cell estimated from like compounds, by learned potentials and a fit to DFT's volumes"}, "ground_state": {"method": "r²SCAN+rVV10", "program": "our DFT code", "energy_above_hull_meV_per_atom": 0, "magnetic_order_without_4f_moments": "none"}, "notes_on_the_results": {"notes": ["Every transition is moved up by 0.24 eV, which makes the least direct gap 1.09 eV, as in HSE06. The band gap in HSE06 is 0.49 eV, and without phonons nothing is absorbed between the two.", "The transition across r²SCAN+rVV10's least direct gap, at M, is allowed: its Kane energy 2|p|²/m is 1.64 eV, as a mean over polarisations (2.5 across c and 0.00 along c).", "Some polarisation reaches 1 per μm at 1.09 eV, and at 1.54 eV all of them do, a spread of 0.45 eV. By axis, it is first reached at 1.09 eV across c and 1.54 eV along c.", "Up to 8 eV, the mean ε₂, smoothed by 0.1 eV, has peaks of 9.9 at 1.3 eV, 8.7 at 4.9 eV and 11 at 5.8 eV.", "Light of 589 nm lies above the direct gap, so the index there is the real part of a complex one, which we haven't tested and which can change fast with the wavelength. The mean index doesn't rise from 656 nm to 486, where it is 2.95 and 2.46, so it has no Abbe number.", "Sunlight (AM1.5G) offers 66.8 mA/cm² above the band gap of 0.49 eV, of which a film 500 nm thick on a mirror, with no reflection at its front, absorbs 44.4 by direct transitions. With only the radiative loss of a perfect absorber with that gap, a film's efficiency would be 9.3%. With so indirect a gap a real film also absorbs with a phonon's help, as silicon does, and could be far more efficient.", "Local fields would lower the index and the absorption most for light polarised perpendicular to its layers. In our tests on four layered semiconductors, that index less the one within the layers was 0.2 to 0.6 too high, so a large birefringence may be half the real one, and a small one many times too small or of the wrong sign. With At, spin–orbit coupling could lower the edge by anything from almost nothing to about 1.2 eV, and no value from this spectrum is corrected for that. If p, d or f levels of At form a band edge, spin–orbit coupling mixes them, which can shrink the spread between polarisations. The 4f electrons of Tm are held in the core, so every transition from or to them is missing, and the real crystal can absorb light below these onsets.", "Spin–orbit coupling, which is left out, may take much of so narrow a gap or invert it, which would make this spectrum's edge false.", "The onsets share the error of HSE06's gap. We have no test on a narrow gap among heavy atoms with 4f electrons in the core, and in our tests on 56 compounds of Tl, Pb or Bi, HSE06 without spin–orbit coupling missed the measured gap by 0.5 eV on average, and was usually too wide.", "The remaining notes are on the crystal's structure and ground state.", "Tm's empty 4f level may really lie below the conduction band, and narrow the gap. Spin–orbit coupling, left out unless a result names it, is strong in At. In our r²SCAN tests it raised four astatides' formation energies by 0.2 eV per At atom, lowered KAtF₄'s by as much, and narrowed the astatides' gaps by up to 0.9 eV.", "A further run in VASP shows that spin–orbit coupling may open, close or invert a gap in the ground state.", "In r²SCAN+rVV10, a gap as narrow as this crystal's is often half the real one, or less."]}, "run_times": {"this_property": ["Our DFT code, HSE06 single point with band energies (5 atoms, 144 k-points, bands at 2 k-points): 72 s on 16 vCPUs (Intel Xeon).", "Our DFT code, r²SCAN+rVV10 single point with independent-particle optics, 2 runs (5 atoms, 243 k-points): 28 s (1 k-point for the optics, 19 empty bands) and 10 min (39 empty bands, k·p interpolation between the k-points) on 4 vCPUs (Intel Xeon).", "Together these used 61 vCPU-minutes."]}}